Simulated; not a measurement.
{"series": "recombinative desorption, as the site changes (reaction: F* + H* → HF(g); crystal: Si; face: (001)-2×1; cover of the other sites: none)", "what_changes": "the site", "about": "These values are gathered from the members' own records, and the series may have further members that aren't given here. A pair of members is compared in the methods that have both. The methods disagree on it if two put it in opposite orders, each by more than any stated margin, and it's otherwise too close to tell if one is within that margin. Signs are counted likewise. A percentage is null where the mean size is within the margin. Agreement between methods doesn't show that they're right.", "quantities": [{"quantity": "the barrier from the lowest earlier minimum on the surface to the saddle, in eV", "methods_and_checks": ["Plane-wave PAW DFT on slabs in the DFT code, with no zero-point terms. A learned potential proposed the structures, r²SCAN+rVV10 converged them, and any other method is a single point on those. This sort of step missed our check against measurements. Against 6 measured barriers to the desorption of H₂ from Si, Ge and diamond, and of HCl and HBr from Ge, with zero-point terms added and the lowest of our mechanisms for each, r²SCAN+rVV10 was off by 0.33 eV on average (15% of their mean size), and too high in 4. On the same structures the error was 0.34 eV (15%) in HSE06-D3(BJ), 0.43 eV (19%) in rev-vdW-DF2, 0.49 eV (21%) in RPBE. Of 8 differences over 0.3 eV between those cases, r²SCAN+rVV10 had the right sign in 8, and was off by 0.63 eV (39%) on average. Most of the references rest on desorption peaks with an assumed prefactor, and are uncertain by about 15%. The largest misses, on diamond, are each for one mechanism. RPBE has no dispersion term, so can put a state that dispersion binds, as it does a large adsorbed molecule, far too high. The methods' agreement is therefore also counted without it."], "members": [{"member": "at facing atoms of two dimer rows (Si–F and Si–H)", "note": "Its own record lists a doubt.", "r²SCAN+rVV10": 3.07, "HSE06-D3(BJ)": 2.98, "rev-vdW-DF2": 2.52, "RPBE": 2.61}, {"member": "at neighbouring atoms of two dimers in one row (Si–F and Si–H)", "note": "Its own record lists a doubt. ", "r²SCAN+rVV10": 2.88, "HSE06-D3(BJ)": 2.77, "rev-vdW-DF2": 2.45, "RPBE": 2.52}, {"member": "at the two atoms of one dimer (Si–F and Si–H)", "note": "The path rises with no saddle."}], "agreement": {"margin": 0.03, "all methods but RPBE": {"on_each_member's_sign": {"agree": 2, "disagree": 0}, "on_each_pair's_order": {"agree": 1, "disagree": 0}}, "all methods": {"on_each_member's_sign": {"agree": 2, "disagree": 0}, "on_each_pair's_order": {"agree": 1, "disagree": 0}}, "HSE06-D3(BJ) against r²SCAN+rVV10": {"on_each_member's_sign": {"agree": 2, "disagree": 0}, "on_each_pair's_order": {"agree": 1, "disagree": 0}, "mean_difference": -0.1, "mean_absolute_difference_as_percent_of_the_mean_size": 3.4, "mean_absolute_difference_in_changes_between_members_as_percent_of_their_mean_size": 10.5}, "rev-vdW-DF2 against r²SCAN+rVV10": {"on_each_member's_sign": {"agree": 2, "disagree": 0}, "on_each_pair's_order": {"agree": 1, "disagree": 0}, "mean_difference": -0.49, "mean_absolute_difference_as_percent_of_the_mean_size": 16.5, "mean_absolute_difference_in_changes_between_members_as_percent_of_their_mean_size": 63.2}, "RPBE against r²SCAN+rVV10": {"on_each_member's_sign": {"agree": 2, "disagree": 0}, "on_each_pair's_order": {"agree": 1, "disagree": 0}, "mean_difference": -0.41, "mean_absolute_difference_as_percent_of_the_mean_size": 13.8, "mean_absolute_difference_in_changes_between_members_as_percent_of_their_mean_size": 52.6}}}, {"quantity": "the largest rise on the whole way from the reactants to the products, any desorption included, in eV", "methods_and_checks": ["Plane-wave PAW DFT on slabs in the DFT code, with no zero-point terms. A learned potential proposed the structures, r²SCAN+rVV10 converged them, and any other method is a single point on those. This sort of step missed our check against measurements. Against 6 measured barriers to the desorption of H₂ from Si, Ge and diamond, and of HCl and HBr from Ge, with zero-point terms added and the lowest of our mechanisms for each, r²SCAN+rVV10 was off by 0.33 eV on average (15% of their mean size), and too high in 4. On the same structures the error was 0.34 eV (15%) in HSE06-D3(BJ), 0.43 eV (19%) in rev-vdW-DF2, 0.49 eV (21%) in RPBE. Of 8 differences over 0.3 eV between those cases, r²SCAN+rVV10 had the right sign in 8, and was off by 0.63 eV (39%) on average. Most of the references rest on desorption peaks with an assumed prefactor, and are uncertain by about 15%. The largest misses, on diamond, are each for one mechanism. RPBE has no dispersion term, so can put a state that dispersion binds, as it does a large adsorbed molecule, far too high. The methods' agreement is therefore also counted without it."], "members": [{"member": "at facing atoms of two dimer rows (Si–F and Si–H)", "note": "Its own record lists a doubt.", "r²SCAN+rVV10": 3.07, "HSE06-D3(BJ)": 2.98, "rev-vdW-DF2": 2.52, "RPBE": 2.61}, {"member": "at neighbouring atoms of two dimers in one row (Si–F and Si–H)", "note": "Its own record lists a doubt.", "r²SCAN+rVV10": 3.01, "HSE06-D3(BJ)": 2.77, "rev-vdW-DF2": 2.52, "RPBE": 2.52}, {"member": "at the two atoms of one dimer (Si–F and Si–H)", "note": "No saddle was found. Its own record lists a doubt.", "r²SCAN+rVV10": 3.11, "HSE06-D3(BJ)": 2.89, "rev-vdW-DF2": 2.81, "RPBE": 2.53}], "agreement": {"margin": 0.03, "all methods but RPBE": {"on_each_member's_sign": {"agree": 3, "disagree": 0}, "on_each_pair's_order": {"agree": 1, "disagree": 1, "too_close_to_tell": 1}}, "all methods": {"on_each_member's_sign": {"agree": 3, "disagree": 0}, "on_each_pair's_order": {"agree": 0, "disagree": 1, "too_close_to_tell": 2}}, "HSE06-D3(BJ) against r²SCAN+rVV10": {"on_each_member's_sign": {"agree": 3, "disagree": 0}, "on_each_pair's_order": {"agree": 2, "disagree": 1}, "mean_difference": -0.183, "mean_absolute_difference_as_percent_of_the_mean_size": 6.0, "mean_absolute_difference_in_changes_between_members_as_percent_of_their_mean_size": 150.0}, "rev-vdW-DF2 against r²SCAN+rVV10": {"on_each_member's_sign": {"agree": 3, "disagree": 0}, "on_each_pair's_order": {"agree": 2, "disagree": 0, "too_close_to_tell": 1}, "mean_difference": -0.447, "mean_absolute_difference_as_percent_of_the_mean_size": 14.6, "mean_absolute_difference_in_changes_between_members_as_percent_of_their_mean_size": 250.0}, "RPBE against r²SCAN+rVV10": {"on_each_member's_sign": {"agree": 3, "disagree": 0}, "on_each_pair's_order": {"agree": 1, "disagree": 1, "too_close_to_tell": 1}, "mean_difference": -0.51, "mean_absolute_difference_as_percent_of_the_mean_size": 16.6, "mean_absolute_difference_in_changes_between_members_as_percent_of_their_mean_size": 120.0}}}, {"quantity": "the reaction energy, in eV", "methods_and_checks": ["Plane-wave PAW DFT on slabs in the DFT code, with no zero-point terms. A learned potential proposed the structures, r²SCAN+rVV10 converged them, and any other method is a single point on those. This sort of step missed our check against measurements. Against 6 measured barriers to the desorption of H₂ from Si, Ge and diamond, and of HCl and HBr from Ge, with zero-point terms added and the lowest of our mechanisms for each, r²SCAN+rVV10 was off by 0.33 eV on average (15% of their mean size), and too high in 4. On the same structures the error was 0.34 eV (15%) in HSE06-D3(BJ), 0.43 eV (19%) in rev-vdW-DF2, 0.49 eV (21%) in RPBE. Of 8 differences over 0.3 eV between those cases, r²SCAN+rVV10 had the right sign in 8, and was off by 0.63 eV (39%) on average. Most of the references rest on desorption peaks with an assumed prefactor, and are uncertain by about 15%. The largest misses, on diamond, are each for one mechanism. RPBE has no dispersion term, so can put a state that dispersion binds, as it does a large adsorbed molecule, far too high. The methods' agreement is therefore also counted without it."], "members": [{"member": "at facing atoms of two dimer rows (Si–F and Si–H)", "note": "Its own record lists a doubt.", "r²SCAN+rVV10": 2.93, "HSE06-D3(BJ)": 2.63, "rev-vdW-DF2": 2.42, "RPBE": 2.14}, {"member": "at neighbouring atoms of two dimers in one row (Si–F and Si–H)", "note": "Its own record lists a doubt.", "r²SCAN+rVV10": 3.01, "HSE06-D3(BJ)": 2.73, "rev-vdW-DF2": 2.52, "RPBE": 2.25}, {"member": "at the two atoms of one dimer (Si–F and Si–H)", "note": "Its own record lists a doubt.", "r²SCAN+rVV10": 3.11, "HSE06-D3(BJ)": 2.89, "rev-vdW-DF2": 2.81, "RPBE": 2.53}], "agreement": {"margin": 0.03, "all methods but RPBE": {"on_each_member's_sign": {"agree": 3, "disagree": 0}, "on_each_pair's_order": {"agree": 3, "disagree": 0}}, "all methods": {"on_each_member's_sign": {"agree": 3, "disagree": 0}, "on_each_pair's_order": {"agree": 3, "disagree": 0}}, "HSE06-D3(BJ) against r²SCAN+rVV10": {"on_each_member's_sign": {"agree": 3, "disagree": 0}, "on_each_pair's_order": {"agree": 3, "disagree": 0}, "mean_difference": -0.267, "mean_absolute_difference_as_percent_of_the_mean_size": 8.8, "mean_absolute_difference_in_changes_between_members_as_percent_of_their_mean_size": 44.4}, "rev-vdW-DF2 against r²SCAN+rVV10": {"on_each_member's_sign": {"agree": 3, "disagree": 0}, "on_each_pair's_order": {"agree": 3, "disagree": 0}, "mean_difference": -0.433, "mean_absolute_difference_as_percent_of_the_mean_size": 14.4, "mean_absolute_difference_in_changes_between_members_as_percent_of_their_mean_size": 116.7}, "RPBE against r²SCAN+rVV10": {"on_each_member's_sign": {"agree": 3, "disagree": 0}, "on_each_pair's_order": {"agree": 3, "disagree": 0}, "mean_difference": -0.71, "mean_absolute_difference_as_percent_of_the_mean_size": 23.5, "mean_absolute_difference_in_changes_between_members_as_percent_of_their_mean_size": 116.7}}}]}